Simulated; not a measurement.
{"formula": "YFe2GeSi", "space_group": "I4mm", "property": "optical response and colour of a metal", "method": {"name": "r²SCAN", "program": "dft", "known_error": "In our tests on 21 metals, its reflectance near 633 nm missed the measured one by 4 percentage points in the median, but by 19 to 28 in copper, TiN and AuAl₂, and in an earlier test by 38 in VN."}, "notes": ["The spectrum is that of independent particles, without local fields or spin–orbit coupling. The free electrons' damping isn't calculated, but taken as 0.1 eV. The transitions between bands are smeared by 0.1 eV, and their lifetimes, which would smooth peaks and dips, are left out.", "A reflectance is a flat surface's at normal incidence, and the colour is that of its mirror reflection in daylight. They and ε are means over polarisations. The film is free-standing and has that mean ε, and the sunlight is AM1.5G. The sphere is far smaller than the wavelength, and a value for a range is a mean over photon energy.", "These are the figures of the magnetic order that is given, and can change much with that order. The plasma energy and colour can be far off if the moments are false.", "The lowest plasmon is taken as the first energy at which ε₁ rises through zero with an ε₂ under 2, or under 5 if that zero is sharp. The strongest peak of energy loss can lie far higher. Over 8 eV ε₁ often grazes zero, so the plasmon can be many eV wide, and another zero could have counted. Its energy hasn't been tested against measurement.", "The remaining notes are on the crystal's structure and ground state.", "r²SCAN puts the magnetic metals Cr, Fe and Co too low in energy beside many of their compounds, so one that has been made can seem unstable, most of all where that element is among its competing phases.", "r²SCAN can give a metal moments that are too large, or that the real one lacks, and can choose the wrong order."], "structure": {"cell": {"a": 3.891, "c": 10.663}, "sites": [["Y", "2a", 0, 0, 0], ["Fe", "4b", 0, 0.5, 0.2426], ["Ge", "2a", 0, 0, 0.3844], ["Si", "2a", 0, 0, 0.6129]], "relaxed_in": "r²SCAN", "starting_structure": "a calculated one from the Open Quantum Materials Database"}, "values": {"unscreened_plasma_energy_of_free_electrons_eV": 3.85, "least_unscreened_plasma_energy_over_polarisations_eV": 3.51, "polarisation_of_plasmon_and_onset": "along c", "lowest_plasmon_eV": 16.46, "interband_onset_eV": null, "reflectance_percent": {"450 nm": 40, "550 nm": 46, "633 nm": 51, "650 nm": 52}, "permittivity_at_633_nm": {"ε1": -0.12, "ε2": 17}, "interband_ε2": {"0.5 eV": 37, "0.75 eV": 32, "1 eV": 27, "1.25 eV": 23, "1.5 eV": 21, "2 eV": 16, "3 eV": 11, "5 eV": 8.3}, "plasmonic_quality_−ε1/ε2_at_633_nm": 0.01, "colour_CIELAB": {"L*": 74, "a*": 2, "b*": 7, "C*": 8}, "sunlight_absorbed_by_an_opaque_piece_percent": 48, "daylight_through_a_10_nm_film_percent": 32, "width_of_hyperbolic_range_eV": 0.0, "absorption_of_a_small_sphere_in_water_um2_per_um3": {"400 to 700 nm": 17, "700 to 1350 nm": 6.2}, "mean_interband_ε2_from_800_to_2500_nm": 27}, "ground_state": {"method": "r²SCAN", "program": "dft", "energy_above_hull_meV_per_atom": 8, "magnetic_order": "ferromagnetic"}, "notes_on_the_results": {"notes": ["The free electrons' plasma energy is 3.85 eV (3.5 across c and 4.5 along c). The plasmon is given for light polarised along c, where the crystal conducts best. That polarisation's ε₁ first rises through zero at 1.70 eV, but with an ε₂ of 15 that is too damped to count as a plasmon. The lowest zero that is sharp, or has little loss, is the plasmon at 16.46 eV.", "Up to 8 eV, the mean ε₂ of the transitions between bands has a local peak of 37 at 0.5 eV. For light polarised along c, the ε₂ of the transitions between bands is already over 1 at 0.3 eV, the lowest energy that is looked at, so no onset is given. A clear window, in which it stays under 1 just above the plasmon, is looked for only where the plasmon lies under 5 eV.", "At 633 nm, by axis, ε is 0.43 + 18i across c and −1.2 + 15i along c.", "The absorption of a small sphere of it in water has no strong, clear peak between 0.5 and 5 eV, but rises to 51 μm² per μm³ by 5 eV. The sphere's plasmon needs ε₁ near −3.5 and a small ε₂.", "From 0.68 eV to 1.69 eV, ε₁ is negative for one polarisation and positive for another, and that is the widest of several such stretches. But to count as hyperbolic it has to be larger in size than ε₂ in both, and no such range is 0.05 eV wide. Within that stretch it comes nearest at 1.24 eV, where ε is 6.4 + 24i across c and −7.5 + 22i along c."]}, "run_times": {"this_property": ["r²SCAN single point with independent-particle optics (5 atoms, 1,125 k-points, 74 bands, k·p interpolation between the k-points, spin-polarised): 1.9 min on 4 vCPUs (AMD EPYC)."]}}